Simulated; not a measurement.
{"material": "amorphous Si₉₅Y₅ oxynitride with 70% N", "nominal_atomic_percent": {"N": 41.58, "O": 17.82, "Si": 38.57, "Y": 2.03}, "how_its_cells_were_made": "The learned potential PET-MAD-S 1.6 cooled 6 melts of about 101 atoms (starting temperature 3700 to 4200 K) at 81 to 93 K/ps, with its pressure corrected to DFT's, to 45% of their starting temperature, and then to 300 K in a few ps. VASP, in r²SCAN+rVV10 without spin, then relaxed each glass's atoms and volume at 0 K. Springs kept the hot anions from pairing. So fast a quench leaves more disorder than a real glass has, and the composition may really crystallise or unmix.", "cell": "Number 1 of 5. One cell's values scatter about the glass's.", "atoms_in_the_cell": {"N": 42, "O": 18, "Si": 39, "Y": 2}, "structure": {"method": "A learned potential's quench, last relaxed in r²SCAN+rVV10 by our DFT code.", "cubic_cell_side_angstrom": 10.558, "positions_angstrom": {"N": [[3.18, 5.62, 2.67], [4.93, 3.4, 3.74], [10.41, 9.33, 2.85], [4.75, 6.16, 4.7], [7.19, 2.98, 2.28], [5.55, 10.0, 7.67], [10.03, 5.29, 6.08], [0.62, 2.85, 7.66], [1.09, 3.93, 10.09], [9.2, 2.4, 0.57], [8.99, 7.04, 2.4], [10.28, 4.66, 1.64], [4.48, 1.19, 5.68], [2.12, 9.61, 4.56], [9.75, 1.03, 5.94], [2.21, 6.47, 5.37], [5.55, 5.27, 2.21], [6.35, 7.66, 3.6], [8.72, 3.74, 8.65], [2.03, 9.29, 9.7], [4.37, 5.88, 7.43], [9.27, 0.91, 8.67], [0.17, 5.87, 8.27], [4.13, 8.88, 5.65], [0.97, 2.45, 2.06], [2.83, 1.57, 3.86], [7.35, 5.12, 4.5], [6.58, 10.0, 5.36], [5.49, 7.81, 9.2], [7.56, 9.48, 2.45], [4.85, 10.13, 3.18], [2.8, 0.13, 1.43], [4.26, 7.9, 1.54], [8.71, 6.23, 10.14], [2.42, 1.53, 9.58], [9.48, 3.37, 3.88], [7.11, 1.69, 7.19], [4.72, 10.17, 10.47], [6.5, 7.4, 6.47], [9.94, 8.71, 8.77], [0.43, 6.84, 0.18], [1.42, 8.07, 7.02]], "O": [[6.87, 5.55, 8.28], [3.37, 3.89, 5.73], [6.71, 7.29, 0.89], [3.21, 3.84, 8.55], [9.51, 9.99, 0.51], [8.67, 3.41, 6.25], [4.79, 5.58, 10.19], [7.1, 4.35, 0.14], [1.02, 7.02, 2.98], [6.95, 1.97, 9.95], [2.57, 6.23, 9.43], [1.06, 0.07, 7.54], [1.22, 4.48, 4.0], [10.18, 7.58, 5.08], [3.54, 3.0, 1.53], [9.19, 0.95, 2.86], [7.4, 9.68, 9.64], [7.46, 1.86, 4.56]], "Si": [[1.9, 2.9, 8.92], [5.9, 0.69, 6.54], [0.26, 3.75, 2.95], [10.5, 1.23, 7.46], [9.91, 7.1, 9.29], [3.68, 10.46, 4.58], [5.66, 8.9, 6.34], [9.1, 10.09, 2.07], [8.34, 2.27, 3.25], [5.83, 6.7, 7.89], [7.83, 4.97, 9.42], [1.08, 9.18, 8.3], [7.44, 7.76, 2.24], [8.9, 4.51, 5.06], [7.63, 2.89, 0.62], [8.29, 1.82, 5.96], [6.39, 4.18, 3.26], [2.96, 0.12, 10.15], [10.19, 7.8, 3.48], [9.64, 6.1, 1.08], [0.51, 6.7, 6.31], [10.0, 4.21, 7.53], [4.68, 6.61, 2.95], [8.98, 10.0, 9.49], [3.72, 5.49, 5.88], [1.93, 5.89, 3.72], [3.77, 5.28, 8.92], [0.05, 3.2, 0.67], [5.24, 7.08, 0.2], [1.15, 5.59, 9.74], [6.39, 6.53, 4.97], [5.8, 9.52, 9.27], [3.93, 2.57, 4.83], [4.15, 4.22, 2.41], [4.35, 9.75, 1.57], [6.36, 9.53, 3.74], [2.52, 8.38, 5.69], [7.98, 2.09, 8.69], [2.58, 1.78, 2.14]], "Y": [[0.58, 0.59, 4.21], [1.57, 8.59, 1.22]]}}, "density": {"method": "The volume that VASP's r²SCAN+rVV10 gave after the learned potential's quench.", "known_error": "It was 4% from the measured density (root mean square) in 45 oxide glasses and dense films.", "g_per_cm3": 3.03}, "thermal_conductivity": {"method": "Calculated by the harmonic theory of Allen and Feldman, in r²SCAN+rVV10 without spin, by our plane-wave PAW DFT code. That relaxed the cell's atoms again at its volume, to 0.003 eV/Å, and found its force constants by perturbation theory, at 500 eV and Γ. They were interpolated to 4×4×4 wavevectors, with the long-ranged forces of the Born charges. A mode's diffusivity sums its couplings to the others by the heat flux, and we gave that sum's delta function a Gaussian's standard deviation of 1.7 meV, which is four spacings of the lower half of the modes. The modes have Bose–Einstein statistics, and the structure is frozen at every temperature. Anharmonicity, the long free paths of sound waves, any electrons' heat and a film's interfaces are left out.", "known_error": "It usually reads low, and it failed its check on films. For about 55 bulk oxide glasses at room temperature, it gave a median 0.8 of the measured value, and 0.65 to 1.1 for eight in ten. About a quarter of those were measured as diffusivities, which we multiplied by our own heat capacities. For 19 oxide and nitride films the median was 0.8 too, but that range was 0.5 to 1.6, and it predicted the changes between one laboratory's films no better than assuming none. In–Zn and In–Ga–Zn oxides read 0.45 to 0.75, and no oxide of Hf or Zr could be checked. Other temperatures are nearly unchecked, and the cold values can be much lower still, as Si₃N₄'s was at 100 K.", "at_300_k_w_per_m_k": 1.15, "along_x_y_and_z_at_300_k_w_per_m_k": [1.05, 1.18, 1.23], "by_temperature_w_per_m_k": {"100 K": 0.428, "150 K": 0.684, "200 K": 0.884, "250 K": 1.04, "300 K": 1.15, "400 K": 1.31, "500 K": 1.41, "600 K": 1.47}}, "dielectric_response": {"method": "Perturbation theory in r²SCAN+rVV10 by our DFT code, on a shifted 2×2×2 mesh, with the ions' part from the harmonic modes at Γ. One soft mode can dominate that part in a cell.", "known_error": "These weren't themselves checked against measurements. In 356 oxide cells both constants were a median 2% above those of a method in VASP, whose static constant erred by about 25% against measured oxides. That one was 1.6 to 1.8 times too high for five of nine films with much La or Zr, and only 0.4 to 0.6 of the four highest measured constants, those of Nb₂O₅, SrTa₂O₆, LaLuO₃ and a bismuth borate.", "electronic_dielectric_constant": 3.65, "static_dielectric_constant": 8.8, "mean_born_charges_e": {"N": -2.35, "O": -1.96, "Si": 3.25, "Y": 3.61}}, "notes_on_the_results": {"remarks": ["One melt gave no relaxation. The relaxation stalled."]}, "run_times": ["r²SCAN+rVV10 relaxation, perturbation theory with a field and Allen–Feldman sums in our DFT code (101 atoms): 358 s on 16 vCPUs (AMD EPYC)."]}